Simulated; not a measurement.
{"formula": "Mn3O4", "space_group": "Fd-3m", "property": "the optical frequencies, with the atoms that move in each", "method": {"name": "lattice dynamics at Γ, starting from the crystal as relaxed in LDA", "program": "our DFT code", "run_in": "LDA", "as_run": ["Our DFT code calculated the vibrations at Γ by perturbation theory in LDA, for the relaxed crystal, in its magnetic order and averaged over that order's domains."], "in_general": "The harmonic frequencies at the zone centre of the primitive cell are calculated in the ground state's own method and magnetic order, for a metal or an insulator. They leave out the longitudinal shift, anharmonicity and the rest of the zone, so they can't show that a crystal is stable. Against 15 or more crystals' measurements, r²SCAN's and HSE06's highest frequency was typically 2 or 3% off, more if soft. Our DFT code gives the force constants, or VASP the forces on displaced atoms, from which our own scripts take them. The scripts impose the crystal's symmetry and the acoustic sum rule, and find the modes.", "caveats": ["The ground state's runs didn't search the filling of the open d or f shell, so a state of lower energy, perhaps with a gap, may have been missed."]}, "notes": ["Our DFT code calculated the vibrations at Γ by perturbation theory in LDA, for the relaxed crystal, in its magnetic order and averaged over that order's domains."], "values": {"lowest_optical_vibration_at_Γ_in_cm⁻¹": 132, "highest_vibration_at_Γ_without_the_longitudinal_shift_in_cm⁻¹": 630}, "structure": {"origin_choice": 2, "cell": {"a": 8.074}, "sites": [["Mn", "8a", 0.125, 0.125, 0.125], ["Mn", "16d", 0.5, 0.5, 0.5], ["O", "32e", 0.2616, 0.2616, 0.2616]], "relaxed_in": "LDA", "starting_structure": "a measured one from the Crystallography Open Database"}, "notes_on_the_results": {"notes": ["Optical vibrations at Γ in cm⁻¹, each with the element that has the largest share of its kinetic energy: 132 (×3, 80% Mn), 178 (×3, 91% Mn), 191 (×3, 72% Mn), 250 (×2, 85% Mn), 317 (×3, 98% Mn), 331 (93% Mn), 407 (×3, 100% O), 431 (×2, 100% O), 455 (×2, 85% O), 459 (×3, 72% O), 476 (×3, 98% O), 516 (×3, 67% O), 580 (×3, 93% O), 613 (×3, 83% O), 629 (93% O), 630 (100% O).", "Each element's frequency in cm⁻¹, if one of its atoms moved in every primitive cell, all in step, with the other atoms held, as a root mean square over sites and directions: Mn 291 and O 483. The root mean square of all the frequencies at Γ, with the three acoustic ones as zero, is 412 cm⁻¹."]}, "run_times": {"this_calculation": ["Our DFT code, LDA DFPT Γ-point phonons with their ground state (14 atoms, 9×9×9 k-mesh, spin-polarised): 8.4 min on 16 vCPUs (Intel Xeon)."]}}